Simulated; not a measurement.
{"formula": "LuCrF6", "space_group": "Fm-3m", "property": "magnetic ground state among collinear orders", "method": {"name": "r²SCAN+U (U = 1 eV on Cr)", "program": "dft", "known_error": "On oxides and halides with a U in our tests, it told rightly whether a magnet has a net moment or is an antiferromagnet in 158 of 184, missed measured ordered moments by 0.3 μB on average, and gave an order to 10 of 11 that really have none. Its competing phases and elements may have used any of our builds. Put on one zero, their energies agreed within 0.13 meV per atom in nine of ten, but about one magnetic run in fifty ended in another state."}, "notes": ["The moments are spins alone, and a site's is that within a sphere whose radius is about 0.4 of its atom's shortest bond.", "In our tests on five chlorides and bromides, the gap in r²SCAN with a U was up to 1.5 eV too narrow. We have tested no fluoride, whose gap may be several eV too narrow."], "caution": "Some of these results are doubtful; see the notes after them.", "values": {"magnetic_order": "antiferromagnetic", "kind_of_order_is_decided_in_this_method": true, "net_moment_μB_per_formula_unit": 0.0, "site_moments_μB": {"Cr": [2.41, -2.41]}, "list_of_orders": [{"order": "the ground state's order (spins opposed in half of the Cr–Cr pairs at 5.70 Å)", "energy_meV_per_magnetic_atom": -0.9}, {"order": "spins opposed in 2/3 of the Cr–Cr pairs at 5.70 Å", "energy_meV_per_magnetic_atom": -0.9}, {"order": "parallel spins", "energy_meV_per_magnetic_atom": 0}, {"order": "no moments", "energy_meV_per_magnetic_atom": 3837}]}, "structure": {"cell": {"a": 8.066}, "sites": [["Lu", "4a", 0, 0, 0], ["Cr", "4b", 0.5, 0.5, 0.5], ["F", "24e", 0.2635, 0, 0]], "relaxed_in": "r²SCAN+U (U = 1 eV on Cr)", "starting_structure": "a calculated one, made by putting other elements into a structure from the Materials Project or the Crystallography Open Database and relaxing it with the learned potential PET-OMat"}, "ground_state": {"method": "r²SCAN+U", "program": "dft", "energy_above_hull_meV_per_atom": 35}, "notes_on_the_results": {"notes": ["By their coarse meshes of k-points, the list's energies can be several meV off.", "The lowest orders that were compared lie within 1 meV per magnetic atom of each other, so in this method the crystal would order only below about 10 K, if at all, unless other pairs of spins couple more strongly.", "Spins are opposed in half of the Cr–Cr pairs at 5.70 Å and in all at 8.07 Å. The spins form alternating (111) layers, 4.7 Å apart.", "This is the lowest state found from four collinear starts. The list's distances and energies, per Cr, are from rougher runs with fewer k-points, on the structure relaxed from parallel spins. With the full k-points, and relaxed only where that promised a gain, this state lies 0.9 meV per Cr below parallel spins. Relaxing this order promised next to no gain, so its structure is the one to which the parallel start relaxed. In the list, the state at +3837 is a metal."]}}